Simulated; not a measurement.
{"formula": "GaTe", "space_group": "C2/m", "property": "one free layer's structure and bands, and the energy to peel it off the crystal", "method": {"name": "r²SCAN+rVV10, with HSE06 for the gap that is marked so", "program": "dft", "known_error": "In our tests its exfoliation energies lay within the wide scatter of measurements for three crystals and 35% under the one measurement for a fourth, the gaps of 11 monolayers were on average a fifth narrower than tunnelling spectra give on a substrate (which itself narrows them), and the ionisation energies of three dichalcogenides were within 0.15 eV of the usual values on a substrate, so that with the narrow gaps their affinities came out 0.4 to 0.6 eV too large, while wide-gap BN's ionisation energy was 1.5 eV too small. Those tests were all without HSE06."}, "notes": ["Energies are for each Å² that the layer has in the crystal.", "Here k is in the reciprocal vectors of the layer's cell.", "The layer's other figures leave out spin–orbit coupling.", "The shortest contact between the crystal's layers is Te–Te.", "The layer was relaxed with about 14 Å of vacuum between its images, keeping its symmetry, and wasn't tested for distortions or unstable vibrations. Its cell is converged to about 0.3% by its stress, with any steps made between relaxations in fixed cells.", "The space group and the ground state are the bulk crystal's, as are the sizes of the errors in the later notes, though their warnings about the method hold for the layer too.", "The remaining notes are on the crystal's structure and ground state.", "A crystal with this formula and space group has been made, but this one began from another, predicted structure, and needn't have the same arrangement of atoms."], "caution": "Some of these results are doubtful; see the notes after them.", "structure": {"free_layer": {"layer_group_in_its_standard_setting": "c2/m11", "cell": {"a": 4.063, "b": 5.368, "gamma": 112.24}, "columns": ["element", "x", "y", "height_Å"], "atoms": [["Ga", 0.1171, 0.2341, -0.315], ["Ga", 0.8829, 0.7659, 0.315], ["Te", 0.7094, 0.4188, -1.782], ["Te", 0.2906, 0.5812, 1.782]], "relaxed_in": "r²SCAN+rVV10"}, "bulk_crystal": {"cell": {"a": 10.251, "b": 4.079, "c": 6.315, "beta": 103.07}, "sites": [["Ga", "4i", 0.1083, 0, 0.4527], ["Te", "4i", 0.3303, 0, 0.7817]], "relaxed_in": "r²SCAN+rVV10", "starting_structure": "a calculated one from the Alexandria database"}}, "values": {"exfoliation_energy_meV_per_Å2": 12.6, "exfoliation_energy_meV_per_atom": 66, "layer_band_gap_eV": 1.28, "layer_gap_is_direct": false, "layer_least_direct_gap_eV": 1.69, "layer_valence_top_at": "a point near k = (0.12, 0.43)", "layer_conduction_bottom_at": "a point near k = (0, 0.21)", "layer_band_gap_hse06_eV": 1.65, "layer_band_gap_with_spin_orbit_eV": 1.25, "layer_ionisation_energy_eV": 5.19, "layer_electron_affinity_eV": 3.91, "layer_magnetic_order": "none", "layer_thickness_between_outermost_nuclei_Å": 3.56, "layer_strain_when_freed_percent": {"least": -3.1, "greatest": -0.4}, "layer_spacing_in_the_crystal_Å": 6.15, "shortest_contact_between_layers_Å": 3.92}, "ground_state": {"method": "r²SCAN+rVV10", "program": "dft", "energy_above_hull_meV_per_atom": 88, "magnetic_order": "none"}, "notes_on_the_results": {"notes": ["Where the edges lie is less sure than the gap, since other valleys may come close.", "In HSE06, by the DFT code, at the same positions and without spin–orbit coupling, the layer's gap is 1.65 eV, indirect by 0.43 eV. The crystal's gap in HSE06 is 0.50 eV.", "In the DFT code's r²SCAN+rVV10, the layer's gap is 1.25 eV with spin–orbit coupling and 1.28 eV without.", "The remaining notes are on the crystal's structure and ground state.", "The crystal lies 88 meV per atom above another structure of this formula, a measured one (COD 2107252) in space group C2/m too but with its atoms arranged differently.", "In r²SCAN+rVV10, a gap as narrow as this crystal's is often half the real one, or less."]}, "run_times": {"this_property": ["r²SCAN+rVV10 single point, 8 runs (4 atoms): from 6 s (25 k-points, cell with vacuum) to 17 s (384 k-points) on 4 vCPUs (AMD EPYC), summing to 95 s.", "r²SCAN+rVV10 relaxation in a fixed cell, 5 runs (4 atoms, 64 k-points, cell with vacuum): from 7 s (4 steps) to 10 s (5 steps) on 16 vCPUs (AMD EPYC), summing to 43 s.", "r²SCAN+rVV10 relaxation in a fixed cell (4 atoms, 64 k-points, cell with vacuum, 2 steps): 12 s on 4 vCPUs (AMD EPYC).", "r²SCAN+rVV10 single point with band energies, 6 runs (4 atoms, 36 k-points, cell with vacuum): from 14 s (bands at 59 k-points) to 19 s (bands at 60 k-points) on 4 vCPUs (AMD EPYC), summing to 96 s.", "HSE06 single point with band energies, 2 runs (4 atoms): 11 s (128 k-points, bands at 2 k-points) and 17 s (54 k-points, bands at 3 k-points) on 16 vCPUs (AMD EPYC).", "r²SCAN+rVV10+SOC single point with band energies (4 atoms, 25 k-points, bands at 14 k-points, cell with vacuum): 9 s on 16 vCPUs (AMD EPYC).", "Together these used 35 vCPU-minutes."]}}